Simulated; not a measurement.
{"formula": "RbCd2F5", "space_group": "Immm", "property": "refractive index and optical absorption", "method": {"name": "r²SCAN by independent particles, moved to HSE06's gap, without excitons, local fields, phonons or spin–orbit coupling", "program": "dft", "known_error": "In our tests on 54 crystals with direct gaps over 1.2 eV, it missed the refractive index measured below the gap by 3% on average, while Abbe numbers were about a quarter too high, and absorption near the edge was often only half the measured."}, "notes": ["The onsets rest on HSE06's gap, which is too narrow in such halides, and leave out excitons, which lower a real edge and so take back part of that error. In our tests on five, that gap lay from 1.5 eV under the measured edge of absorption to 0.3 above it.", "The remaining notes are on the crystal's structure and ground state.", "The gap of a halide in r²SCAN is typically 25 to 35% too narrow, by our tests."], "structure": {"cell": {"a": 3.532, "b": 5.727, "c": 11.94}, "sites": [["Rb", "2a", 0, 0, 0], ["Cd", "4j", 0.5, 0, 0.3164], ["F", "2d", 0.5, 0, 0.5], ["F", "8l", 0, 0.256, 0.3373]], "relaxed_in": "r²SCAN", "starting_structure": "a calculated one from the Alexandria database"}, "values": {"refractive_index_at_long_wavelengths": 1.54, "electronic_permittivity": 2.38, "refractive_index_at_589_nm": 1.56, "refractive_index_at_589_nm_by_polarisation": {"along a": 1.55, "along b": 1.56, "along c": 1.56}, "birefringence_at_long_wavelengths": 0.005, "birefringence_at_589_nm": 0.005, "abbe_number": 71, "onset_of_direct_absorption_at_1_per_μm_eV": 5.98, "onset_above_band_gap_eV": 0.45, "onset_of_direct_absorption_at_10_per_μm_eV": 6.94, "direct_absorption_at_589_nm_per_μm": 0, "efficiency_of_an_ideal_solar_cell_0.5_μm_thick_by_direct_absorption_percent": 0.0}, "ground_state": {"method": "r²SCAN", "program": "dft", "energy_above_hull_meV_per_atom": 29, "magnetic_order": "none"}, "notes_on_the_results": {"notes": ["Every transition is moved up by 1.43 eV, which makes the least direct gap 5.86 eV, as in HSE06. The band gap in HSE06 is 5.53 eV, and without phonons nothing is absorbed between the two.", "The transition across r²SCAN's least direct gap, at Γ, is weak: its Kane energy 2|p|²/m is 0.90 eV, as a mean over polarisations (1.1 along a, 1.7 along b and 0.00 along c). That is summed over the 2 transitions within about 0.03 eV of the lowest. The first transition at that point whose mean Kane energy is 1 eV or more lies 0.61 eV higher.", "Some polarisation reaches 1 per μm at 5.90 eV, and at 6.31 eV all of them do, a spread of 0.40 eV. By axis, it is first reached at 5.95 eV along a, 5.90 eV along b and 6.31 eV along c.", "Up to 13 eV, the mean ε₂, smoothed by 0.1 eV, has peaks of 1.0 at 8.2 eV and 1.7 at 12.4 eV."]}, "run_times": {"this_property": ["HSE06 single point with band energies, 2 runs (8 atoms, 48 k-points): 6 s (bands at 1 k-point) and 8 s (bands at 5 k-points) on 16 vCPUs (AMD EPYC).", "r²SCAN single point with independent-particle optics (8 atoms, 135 k-points, 68 bands, k·p interpolation between the k-points): 34 s on 4 vCPUs (Intel Xeon).", "r²SCAN single point with independent-particle optics (8 atoms, 135 k-points, 1 k-point for the optics, 15 empty bands): 11 s on 4 vCPUs (Intel Xeon).", "Together these used 6.7 vCPU-minutes."]}}